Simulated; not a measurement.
{"title": "Dissociative adsorption, on bare cubic TaN(100), distorted: Ru(dmbd)(CO)₃ dissociates at its bond to CO", "sort": "dissociative adsorption", "process": "Steps of this sort occur in chemical vapour and atomic layer deposition. These molecules and this surface are one of many combinations that were calculated for comparison, and need not be a working process.", "equation": "Ru(dmbd)(CO)₃ → Ru(dmbd)(CO)₂* + CO*", "notation": "A star marks what is bound to the surface. dmbd is 2,3-dimethylbutadiene and CO is carbonyl.", "surface": "bare cubic TaN(100), distorted", "molecules": ["Ru(dmbd)(CO)₃, tricarbonyl(2,3-dimethylbutadiene)ruthenium"], "series": [{"series": "on several surfaces: Ru(dmbd)(CO)₃ dissociates at its bond to CO", "what_changes": "the surface", "here": "bare cubic TaN(100), distorted"}], "method": {"slab": "The slab was cut from the bulk crystal, with 3 atomic layers. The lowest is held at the bulk's places. The best arrangements from annealing with the learned potential PET-MAD-S were at most 0.01 eV lower in DFT. The cell has r²SCAN+rVV10's own lattice constants. Real cubic TaN has vacancies. This perfect, thin slab distorts, which lifts one top N in four and lowers the energy by about 0.17 eV for each top Ta. That pattern is this cell's, not a measured one, and an adsorbate can change it. For this record DFT relaxed all but the 32 held atoms of the slab's 96 (Ta₄₈N₄₈), in a periodic cell of 12.41 by 12.41 Å at 90° (1.54 nm²) that is 25 Å high.", "dft": "Plane-wave PAW DFT in our DFT code, with a cutoff of 540 eV (around which the plane waves fade out), a 3×3 mesh of k-points centred on Γ, Gaussian smearing of 0.2 eV and a dipole correction. Each gas is one molecule in a box, at the same cutoff. Structures were converged on r²SCAN+rVV10's own forces, to 0.03 eV/Å unless a doubt says otherwise, by our optimiser, in which a learned potential only chooses the next point. Each energy is then a single point with a search for lower electronic states, magnetic ones included. The values in rev-vdW-DF2 and RPBE are such single points on r²SCAN+rVV10's structures, and not those methods' own minima or saddles. RPBE has no dispersion term, so can put a state that dispersion binds, as it does a large adsorbed molecule, far too high.", "search": "Paths were searched with the potential PET-MAD (PET-MAD-S 1.6, learned from r²SCAN without spin), with D3(BJ) added. From 18 choices of reacting atoms it relaxed 314 poses with the bonds half made, tried to climb from 50 of them to saddles, and drove the bonds from 30 other starts, and found 43 paths, repeats included. The choices were of these sorts: with the molecule's Ru brought to an N atom bonded to five Ta, and its C to a Ta atom bonded to five N; over one Ta atom; with the molecule's Ru brought to a Ta atom bonded to five N, and its C to a Ta atom bonded to five N; with only the ligand brought to a Ta atom bonded to five N. A second learned potential made 190 further searches for saddles and relaxed 200 poses of the adsorbed gas. One of the lowest paths was then tried in DFT. A path, or another reaction altogether, may exist.", "warnings": "The optimiser's points go through the program's interface for dynamics, which can warn of a trajectory's energy whenever the search jumps to an unrelated structure. A real change of electronic state at a given structure shows against its single point, and is then listed as a doubt."}, "known_errors": ["This sort of step missed our check against measurements. Against 10 barriers from the gas to the dissociation of H₂, CH₄ and NH₃ on elemental metals, derived from experiments, r²SCAN+rVV10 was off by 0.34 eV on average (55% of their mean size), and too low in 9. Of 24 differences over 0.3 eV between those cases, r²SCAN+rVV10 had the right sign in 24, and was off by 0.26 eV (35%) on average. Most of the references are for a rigid face, where ours relaxes. That of H₂ on Ru is on the way in from the gas, where ours is a later saddle. No precursor was checked.", "In 97 random steps of this kind, searched with one potential, a second search with twice the tries found a path more than 0.1 eV lower, or one with no barrier, in 16, where barriers averaged 0.9 eV. Three slower ones hadn't ended, and neither search can find a mechanism that wasn't among its routes.", "On our structures, mostly of non-metals, VASP's single points repeated 133 of r²SCAN+rVV10's barriers to 0.008 eV on average (1% of their mean size), and 159 reaction energies to 0.012 eV (1%). A finer k-mesh moved such values by under 0.01 eV on average (under 1%), and by 0.17 eV at most.", "This face's energies depend on the slab's thickness. Molecules and reactions weren't tested so. ", "Energies are electronic ones, extrapolated to no smearing, with no zero-point, thermal or entropy terms and no spin–orbit coupling. They hold for this slab and coverage, and the slab's size wasn't varied for this case."], "doubts": ["Some of these results are doubtful; see the notes after them."], "reacting_bonds": {"where_the_product's_search_began": "with only the ligand brought to a Ta atom bonded to five N", "bonds_to_break": ["Ru97–C116"], "pairs_that_the_search_drew_together": ["C116–Ta75"]}, "outcome": "No path for this step was found, so the barrier is unknown. One search ended thus: “The search hadn't ended after 139 DFT calculations.” The product is the lowest that a separate search with the potential found, relaxed by DFT.", "values": [{"quantity": "barrier", "definition": "No path was found.", "eV": null}, {"quantity": "adsorption energy", "definition": "The energy of the adsorbed complex less that of the reactants apart. It's negative where the gas binds, before it reacts. Only places near the reacting sites were searched.", "eV": {"r²SCAN+rVV10": -3.12, "rev-vdW-DF2": -2.52, "RPBE": -0.31}, "agreement": "The slab's 2 methods with dispersion agree on the sign, and span 0.60 eV, or 19% of r²SCAN+rVV10's value. RPBE, without dispersion, has the same sign as r²SCAN+rVV10."}, {"quantity": "reaction energy", "definition": "The energy of the surface after the step less that of the reactants apart. It's negative where the step releases energy.", "eV": {"r²SCAN+rVV10": -2.82, "rev-vdW-DF2": -2.3, "RPBE": -0.56}, "agreement": "The slab's 2 methods with dispersion agree on the sign, and span 0.52 eV, or 18% of r²SCAN+rVV10's value. RPBE, without dispersion, has the same sign as r²SCAN+rVV10."}], "notes": ["In rev-vdW-DF2 the atoms' moments differ much from r²SCAN+rVV10's in the surface before the step, the adsorbed complex and the surface after the step.", "In RPBE the atoms' moments differ much from r²SCAN+rVV10's in the surface before the step and the adsorbed complex."], "states": {"about": "All of these are r²SCAN+rVV10's, unless a key names another method. An atom's number is its place in the cell, and a bonded neighbour is any atom within about 1.3 times the sum of the covalent radii, which at a saddle can be a mere contact. Energies count from the surface before the step, with any arriving gas far away. Stiff vibrations are the harmonic ones above 1300 cm⁻¹, of the atoms around the reacting bonds alone. Atoms' moments are Hirshfeld's. Where a molecule has no bound empty level, its LUMO is a state of its box. A d band's centre is taken from 10 eV below the Fermi level to 5 eV above. The dipole is the whole cell's, and is positive where its positive end is on top.", "in_order": [{"state": "the surface before the step", "is": "a minimum", "bonded_neighbours_Å": {"Ta75": "N59 2.12, N90 2.15, N91 2.19, N86 2.20, N87 2.38"}, "bader_charges_e": {"Ta75": 1.82}, "moments_muB": {"cell": 0.12, "Ta75": -0.02}, "work_function_eV": 3.34, "d_band_centres_from_the_fermi_level_eV": {"Ta75": -0.02}, "dipole_e_Å": 0.33}, {"state": "the arriving gas", "is": "a molecule of RuC₉H₁₀O₃", "lengths_Å": {"Ru97–C116": 1.91}, "stiff_vibrations_per_cm": [2051], "bonded_neighbours_Å": {"Ru97": "C116 1.91, C114 1.91, C118 1.91, C103 2.20, C98 2.20, C101 2.21, C99 2.21", "C116": "O117 1.15, Ru97 1.91"}, "bader_charges_e": {"Ru97": 0.87, "C116": 0.99}, "homo_lumo_gap_eV": {"r²SCAN+rVV10": 4.22}}, {"state": "the adsorbed complex", "is": "a minimum off the path, the lowest that was found with the gas whole, which may lie at another site", "energy_eV": -3.12, "lengths_Å": {"Ru97–C116": 1.94, "C114–Ta74": 2.19, "C116–Ta74": 2.19}, "stiff_vibrations_per_cm": [1468], "bonded_neighbours_Å": {"Ta74": "C114 2.19, C116 2.19, N86 2.25, N85 2.30, N90 2.30, N89 2.32, N58 2.52", "Ru97": "C118 1.85, C116 1.94, C114 1.96, C103 2.25, C101 2.25, C99 2.26, C98 2.27", "C114": "O115 1.25, Ru97 1.96, Ta74 2.19, Ta75 2.49", "C116": "O117 1.24, Ru97 1.94, Ta74 2.19, Ta73 2.75"}, "bader_charges_e": {"Ta74": 2.08, "Ru97": 0.78, "C114": 0.36, "C116": 0.44, "sum over the atoms from the gas": -1.64}, "moments_muB": {"cell": 0.77, "Ta74": 0.0, "Ru97": 0.0, "C114": 0.0, "C116": 0.0}, "work_function_eV": 3.38, "dipole_e_Å": 0.31, "other_bonds_since_the_reactants": "Ta73–C116, Ta73–O117, Ta74–C114, Ta74–C116, Ta75–C114, Ta75–O115 and Ta78–O119 formed"}, {"state": "the surface after the step", "is": "a minimum", "energy_eV": -2.82, "lengths_Å": {"Ru97–C116": 4.06, "C116–Ta75": 2.08}, "stiff_vibrations_per_cm": [1957], "bonded_neighbours_Å": {"Ta75": "C116 2.08, N86 2.19, N87 2.20, N90 2.26, N91 2.28, N59 2.34", "Ru97": "C114 1.83, C118 1.90, C98 2.19, C101 2.20, C99 2.20, C103 2.22", "C116": "O117 1.15, Ta75 2.08"}, "bader_charges_e": {"Ta75": 1.97, "Ru97": 0.66, "C116": 0.78, "sum over the atoms from the gas": -2.09}, "moments_muB": {"cell": 0.51, "Ta75": 0.0, "Ru97": 0.0, "C116": 0.0}, "work_function_eV": 3.88, "cell's_moment_by_method_muB": {"r²SCAN+rVV10": 0.5, "rev-vdW-DF2": 0.0, "RPBE": 0.2}, "dipole_e_Å": -0.09, "other_bonds_since_the_reactants": "Ta70–C114, Ta70–O115, Ta71–C114, Ta71–C118, Ta72–C118 and Ta72–O119 formed, and N55–Ta71 parted"}]}, "structures": {"about": "Positions in Å of the reacting groups and the atoms that hold them, with the vacuum along +z. The slab is periodic in its plane, so two bonded atoms may be printed a cell apart. The minima and saddles are r²SCAN+rVV10's.", "the surface before the step": "N59 10.85 11.03 8.14; Ta70 7.63 7.64 10.24; Ta71 7.63 10.97 10.24; Ta72 7.63 13.84 10.24; Ta75 10.99 10.74 10.24; N86 9.32 9.31 10.35; N87 9.30 12.41 10.35; N90 12.44 9.31 10.92; N91 12.38 12.41 10.54", "the surface after the step": "N59 10.83 11.04 8.05; Ta70 7.83 7.74 10.30; Ta71 7.74 10.88 10.86; Ta72 7.82 13.88 10.36; Ta75 10.87 10.79 10.38; N86 9.26 9.31 10.36; N87 9.35 12.38 10.33; N90 12.49 9.22 10.37; N91 12.44 12.44 10.38; Ru97 7.09 10.78 13.56; C98 5.37 10.04 14.69; C99 6.57 9.58 15.33; C100 6.84 8.11 15.47; C101 7.53 10.57 15.71; C102 8.87 10.21 16.26; C103 7.18 11.93 15.46; H104 4.73 9.28 14.26; H105 4.84 10.91 15.06; H106 6.21 7.53 14.79; H107 7.88 7.84 15.27; H108 6.61 7.79 16.50; H109 9.29 9.32 15.79; H110 8.80 10.02 17.33; H111 9.57 11.03 16.11; H112 7.95 12.68 15.60; H113 6.17 12.29 15.62; C114 7.51 9.33 12.54; O115 7.68 8.08 12.38; C116 10.99 10.59 12.44; O117 11.12 10.46 13.58; C118 7.60 12.26 12.48; O119 7.74 13.54 12.38"}, "notes_on_the_results": {"doubts": ["The program warned of the electronic state or energy of the adsorbed complex (changed order, unconfirmed state).", "The program warned of the electronic state or energy of the surface after the step (changed order, unconfirmed state)."]}, "run_times": ["search for the step's paths with the learned potential PET-MAD and D3(BJ), 2 runs (119 atoms): 3,950 to 6,427 s each on 16 vCPUs (AMD EPYC).", "first guesses at the step's saddles with the learned potential PET-MAD and D3(BJ), 2 runs (119 atoms): 310 to 340 s each on 16 vCPUs (Intel Xeon).", "searches for saddles and their ends with a learned potential, and not DFT, 6 runs (119 atoms): 39 to 1,014 s each on one shared H100.", "turning groups about their bonds, with no energies, 2 runs: 2 to 3 s each on 4 vCPUs (AMD EPYC).", "relaxations with a learned potential, and not DFT, 3 runs (119 atoms): 35 to 86 s each on one shared H100.", "checks of the proposed structures with the learned potential PET-MAD and D3(BJ), 3 runs (119 atoms): 44 to 373 s each on 8 vCPUs (AMD EPYC, Intel Xeon).", "r²SCAN+rVV10 relaxation in our DFT code, with the learned potential PET-MAD choosing the steps (96 atoms): 611 s on 16 vCPUs (AMD EPYC).", "a run of our DFT code that needed more memory (96 atoms): 1,675 s on 16 vCPUs (AMD EPYC).", "r²SCAN+rVV10 single point in our DFT code, with a search for lower electronic states, 10 runs (96 to 119 atoms): 3,302 to 8,199 s each on 32 vCPUs (AMD EPYC, AMD EPYC 9755).", "r²SCAN+rVV10 relaxation of a molecule in our DFT code, with the learned potential PET-MAD choosing the steps (23 atoms): 62 s on 16 vCPUs (AMD EPYC).", "r²SCAN+rVV10 single point of a molecule in our DFT code, with a search for lower electronic states (23 atoms): 45 s on 16 vCPUs (AMD EPYC).", "r²SCAN+rVV10 search for saddles and their ends in our DFT code, with the learned potential PET-MAD choosing the steps, 2 runs (119 atoms): 54,160 to 54,738 s each on 32 vCPUs (AMD EPYC, Intel Xeon).", "r²SCAN+rVV10 relaxation in our DFT code, with the learned potential PET-MAD choosing the steps, 9 runs (119 atoms): 4,798 to 8,910 s each on 32 vCPUs (AMD EPYC, Intel Xeon).", "search for the lowest product with the learned potential PET-MAD and D3(BJ) (119 atoms): 564 s on 16 vCPUs (AMD EPYC).", "rev-vdW-DF2 single point of a molecule in our DFT code, with a search for lower electronic states (23 atoms): 27 s on 16 vCPUs (AMD EPYC).", "RPBE single point of a molecule in our DFT code, with a search for lower electronic states (23 atoms): 22 s on 16 vCPUs (AMD EPYC).", "rev-vdW-DF2 single point in our DFT code, with a search for lower electronic states, 4 runs (96 to 119 atoms): 509 to 1,118 s each on 32 vCPUs (AMD EPYC, AMD EPYC 9755, Intel Xeon).", "RPBE single point in our DFT code, with a search for lower electronic states, 4 runs (96 to 119 atoms): 503 to 2,068 s each on 32 vCPUs (AMD EPYC, Intel Xeon).", "r²SCAN+rVV10 force constants by finite differences in our DFT code, 3 runs (119 atoms): 7,026 to 17,078 s each on 32 vCPUs (AMD EPYC, AMD EPYC 9755, Intel Xeon).", "r²SCAN+rVV10 force constants by finite differences in our DFT code, 2 runs (23 to 96 atoms): 89 to 5,160 s each on 16 vCPUs (AMD EPYC, AMD EPYC 9755)."]}